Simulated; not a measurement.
{"formula": "Nb4SnC2Bi", "space_group": "P-6m2", "property": "plasma frequency and Fermi velocity", "method": {"name": "r²SCAN", "program": "The DFT code and BoltzTraP2 26.3.1", "known_error": "In our tests on 28 metals, its plasma frequencies missed the measured ones by 13% in the median and were mostly too high, most of all in the magnets Fe and FeSn, at 1.7 and 2.6 times the measured."}, "notes": ["BoltzTraP2 interpolated the bands from 300 irreducible k-points. The sums over the Fermi surface are at 300 K, without spin–orbit coupling. The plasma frequency is Drude's, unscreened. All electrons are taken to have one mean free path λ, which isn't calculated. Correlations that make electrons heavier are left out."], "structure": {"cell": {"a": 3.335, "c": 13.585}, "sites": [["Nb", "2g", 0, 0, 0.3285], ["Nb", "2h", "1/3", "2/3", 0.1672], ["Sn", "1a", 0, 0, 0], ["C", "2i", "2/3", "1/3", 0.2492], ["Bi", "1d", "1/3", "2/3", 0.5]], "relaxed_in": "r²SCAN", "starting_structure": "a calculated one from the Open Quantum Materials Database"}, "values": {"plasma_frequency_eV": 4.98, "rms_fermi_velocity_1e5_m_per_s": 5.7, "resistivity_times_mean_free_path_1e-16_ohm_m2": 13.0, "lowest_plasma_frequency_eV": 3.88, "highest_plasma_frequency_eV": 5.44, "resistivity_times_mean_free_path_along_best_axis_1e-16_ohm_m2": 10.9, "resistivity_times_mean_free_path_along_worst_axis_1e-16_ohm_m2": 21.1}, "ground_state": {"method": "r²SCAN", "program": "dft", "energy_above_hull_meV_per_atom": 83, "magnetic_order": "none"}, "notes_on_the_results": {"notes": ["The plasma frequency is 5.44 eV in the ab plane and 3.88 along c, with a root mean square of 4.98. On their own k-mesh, these sums have 0.48 states per eV and atom at the Fermi level.", "The resistivity times λ is 10.9 × 10⁻¹⁶ Ω m² in the ab plane and 21.1 along c, with a harmonic mean of 13.0."]}, "run_times": {"this_property": ["r²SCAN single point with band energies, 2 runs (8 atoms, 432 k-points): 24 s (bands at 72 k-points) and 31 s (bands at 132 k-points) on 4 vCPUs (Intel Xeon).", "r²SCAN single point with band energies, 3 runs (8 atoms, 432 k-points): from 15 s (bands at 300 k-points) to 17 s (bands at 320 k-points) on 16 vCPUs (Intel Xeon), summing to 48 s.", "BoltzTraP2, band interpolation and Boltzmann transport, 3 runs (8 atoms, 6 bands): from 9 s (132 irreducible k-points) to 10 s (72 irreducible k-points) on 4 vCPUs (AMD EPYC), summing to 28 s.", "Together these used 18 vCPU-minutes."]}}